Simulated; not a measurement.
{"formula": "Rb2Pb(SeO4)2", "space_group": "R-3m", "property": "band gap under pressure", "method": {"name": "r²SCAN, from cells of slightly less and more volume with the shape and atoms relaxed, at 0 K", "program": "dft", "known_error": "In our tests of r²SCAN on nine mostly stiff crystals without moments, the gap's dE/d ln V was on average 1.0 eV from the measured one and its dE/dP 7 meV per GPa, though a soft crystal's error per GPa can be many times that."}, "notes": ["The slopes leave out spin–orbit coupling, which can change them.", "The remaining notes are on the crystal's structure and ground state.", "The gap in r²SCAN is typically 20 to 30% too narrow, by our tests.", "With spin–orbit coupling a gap in r²SCAN is usually too narrow, so it needn't be nearer the real one than the gap without."], "caution": "Some of these results are doubtful; see the notes after them.", "values": {"gap_slope_with_pressure_meV_per_GPa": 52.4, "gap_slope_with_log_volume_eV": -2.22, "least_direct_gap_slope_with_log_volume_eV": null, "hydrostatic_bulk_modulus_GPa": 42.4}, "structure": {"cell": {"a": 5.783, "c": 21.987}, "sites": [["Rb", "6c", 0, 0, 0.1988], ["Pb", "3a", 0, 0, 0], ["Se", "6c", 0, 0, 0.3975], ["O", "6c", 0, 0, 0.3232], ["O", "18h", 0.1556, 0.8444, 0.5771]], "relaxed_in": "r²SCAN", "starting_structure": "a calculated one from the Materials Cloud three-dimensional crystals database, as copied in the data set Massive Atomic Diversity"}, "ground_state": {"method": "r²SCAN", "program": "dft", "energy_above_hull_meV_per_atom": 0, "band_gap_eV": 4.29, "band_gap_with_spin_orbit_eV": 3.92, "magnetic_order": "none"}, "notes_on_the_results": {"notes": ["With 2% less and more volume (steps of 0.02 in ln V), and the shape and atoms relaxed, the pressure changes by +0.90 and −0.79 GPa, which is a bulk modulus of 42.4 GPa. Each 1% of volume changes a by 0.32% and c by 0.35%.", "The r²SCAN gap changes by +43 meV when squeezed and by −46 meV when stretched, so dE/d ln V is −2.22 eV and dE/dP is 52.4 meV per GPa.", "The least direct gap changes by +40 meV when squeezed and by −69 meV when stretched. Those make no single slope. The squeezed side alone gives a dE/d ln V of −2.01 eV and the stretched side −3.47, and neither counts as a result."]}, "run_times": {"this_property": ["r²SCAN relaxation in a fixed cell, 5 runs (13 atoms, 196 k-points): from 7 s (1 step) to 13 s (5 steps) on 16 vCPUs (AMD EPYC), summing to 49 s.", "r²SCAN single point with band energies, 3 runs (13 atoms, bands at 28 k-points): from 11 s (50 k-points) to 12 s (49 k-points) on 4 vCPUs (AMD EPYC), summing to 35 s.", "Together these used 15 vCPU-minutes."]}}